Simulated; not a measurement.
{"material": "amorphous Zr₀.₉Be₀.₁O₁.₉ on GaN", "family": "amorphous insulators on GaN and silicon carbide", "design": {"channel": "GaN", "host": "Zr", "guest": "Be", "share": 0.1, "nitrogen": 0}, "what": "one periodic stack of amorphous Zr₀.₉Be₀.₁O₁.₉ and GaN(0001), with two interfaces", "formula": "Be4Ga120Zr33H18N120O79", "method": "Quenched from the melt with the learned potential PET-MAD, and partly relaxed in r²SCAN with the channel's inner planes held. The barriers use this stack's line-up, HSE06 edges for the channel, and dielectric-dependent PBE0 edges for the vibrating glass. The channel is two mirrored halves, whose backs are capped with hydrogen and face each other across a gap.", "check_against_measurements": {"summary": "Barriers for holes were compared with 18 photoemission values from three groups, mostly of simple oxides on GaN. A change of insulator within one group's values was 0.63 eV off, against 1.03 eV for predicting no change, but among the metal oxides alone it was hardly better than predicting no change. Barriers for electrons failed the same check (1.6 eV off, no better than no change), and oxynitrides, the interface's own dipole and the other properties are unchecked.", "properties": {"barrier for holes": {"bar": "missed, with an error in a change of 0.63 eV, where 0.5 was allowed and predicting no change gives 1.03", "least_change_taken_as_resolved": "0.65 eV"}}, "failed": {"barrier for electrons": "an error in a change of 1.63 eV, against a bar of 0.50 and 1.60 for predicting no change"}}, "known_limit": "Against 12 measured cases on GaN and SiC, ten of this method's conduction edges were within about 0.8 eV, as often high as low. MgO's was about 3 eV too low, and that of an oxide of Al and Ti 1.5 eV too high. So a change in the barrier for electrons between insulators was no better than predicting none.", "caveats": ["By our own rule, a cell is partly crystallised if its cations' strongest Bragg peak is over half a perfect crystal's. Glassy ones have 0.15 to 0.4 of it, and some lie between.", "The hybrid's gaps of these glasses can miss those of real films by about 2 eV either way. Silica's is 9.9 eV against a measured 8.9 (Afanas'ev and Stesmans, 2000), and MgO's barriers on GaN are 2.3 eV for holes and 0.1 for electrons, against a measured 1.2 and 2.8 (Supardan and colleagues, 2019)."], "against_photoemission": "This very pair wasn't compared. In the check's ZrO₂ on GaN, the insulator's conduction edge over the channel's valence edge is 0.32 eV below one group's measured value, and the barrier for holes is 0.75 eV above one group's measured value. This design may miss by another amount.", "quench_ps": 13.8, "partly_crystallised": false, "strongest_bragg_peak_of_the_cations": 0.337, "barriers_ev": {"electrons": 1.617, "holes": 0.834}, "r2scan_gap_at_one_k_point_ev": 2.259, "largest_force_left_ev_angstrom": 0.086, "structure_from_learned_potential": {"lattice_angstrom": [[9.567, 5.524, 0.0], [-9.567, 5.524, 0.0], [0.0, 0.0, 44.54]], "sites_fractional": [["Ga", 0.996, 0.4948, 0.629], ["Ga", 0.1649, 0.8265, 0.6321], ["Ga", 0.0035, 0.9985, 0.6305], ["Ga", 0.1629, 0.3273, 0.6299], ["Ga", 0.3322, 0.667, 0.6312], ["Ga", 0.3322, 0.1682, 0.6278], ["Ga", 0.4985, 0.5019, 0.6251], ["Ga", 0.6671, 0.8327, 0.6307], ["Ga", 0.4986, 0.0, 0.63], ["Ga", 0.6594, 0.3311, 0.6305], ["Ga", 0.8359, 0.6628, 0.6289], ["Ga", 0.8289, 0.1624, 0.6294], ["N", 0.1649, 0.6622, 0.6158], ["N", 0.3296, 0.997, 0.6166], ["N", 0.1642, 0.1637, 0.6146], ["N", 0.3264, 0.4988, 0.6155], ["N", 0.5004, 0.833, 0.6162], ["N", 0.4976, 0.3331, 0.6133], ["N", 0.6706, 0.6693, 0.6151], ["N", 0.8349, 0.9976, 0.6164], ["N", 0.664, 0.1663, 0.6158], ["N", 0.8286, 0.4936, 0.6154], ["N", 0.0032, 0.8324, 0.6158], ["N", 0.9965, 0.3283, 0.6154], ["Ga", 0.1667, 0.6664, 0.572], ["Ga", 0.3324, 0.9989, 0.5721], ["Ga", 0.166, 0.1663, 0.5712], ["Ga", 0.3312, 0.5, 0.5715], ["Ga", 0.5001, 0.8331, 0.572], ["Ga", 0.5001, 0.3328, 0.5705], ["Ga", 0.6683, 0.6681, 0.5712], ["Ga", 0.8339, 0.9996, 0.572], ["Ga", 0.6663, 0.1669, 0.5718], ["Ga", 0.8324, 0.4987, 0.5716], ["Ga", 0.0013, 0.8337, 0.5719], ["Ga", 0.9996, 0.3327, 0.5717], ["N", 0.0, 0.5, 0.5573], ["N", 0.1667, 0.8333, 0.5573], ["N", 0.0, 0.0, 0.5573], ["N", 0.1667, 0.3333, 0.5573], ["N", 0.3333, 0.6667, 0.5573], ["N", 0.3333, 0.1667, 0.5573], ["N", 0.5, 0.5, 0.5573], ["N", 0.6667, 0.8333, 0.5573], ["N", 0.5, 0.0, 0.5573], ["N", 0.6667, 0.3333, 0.5573], ["N", 0.8333, 0.6667, 0.5573], ["N", 0.8333, 0.1667, 0.5573], ["Ga", 0.0, 0.5, 0.5133], ["Ga", 0.1667, 0.8333, 0.5133], ["Ga", 0.0, 0.0, 0.5133], ["Ga", 0.1667, 0.3333, 0.5133], ["Ga", 0.3333, 0.6667, 0.5133], ["Ga", 0.3333, 0.1667, 0.5133], ["Ga", 0.5, 0.5, 0.5133], ["Ga", 0.6667, 0.8333, 0.5133], ["Ga", 0.5, 0.0, 0.5133], ["Ga", 0.6667, 0.3333, 0.5133], ["Ga", 0.8333, 0.6667, 0.5133], ["Ga", 0.8333, 0.1667, 0.5133], ["N", 0.1667, 0.6667, 0.4989], ["N", 0.3333, 1.0, 0.4989], ["N", 0.1667, 0.1667, 0.4989], ["N", 0.3333, 0.5, 0.4989], ["N", 0.5, 0.8333, 0.4989], ["N", 0.5, 0.3333, 0.4989], ["N", 0.6667, 0.6667, 0.4989], ["N", 0.8333, 1.0, 0.4989], ["N", 0.6667, 0.1667, 0.4989], ["N", 0.8333, 0.5, 0.4989], ["N", 0.0, 0.8333, 0.4989], ["N", 1.0, 0.3333, 0.4989], ["Ga", 0.1667, 0.6667, 0.455], ["Ga", 0.3333, 1.0, 0.455], ["Ga", 0.1667, 0.1667, 0.455], ["Ga", 0.3333, 0.5, 0.455], ["Ga", 0.5, 0.8333, 0.455], ["Ga", 0.5, 0.3333, 0.455], ["Ga", 0.6667, 0.6667, 0.455], ["Ga", 0.8333, 1.0, 0.455], ["Ga", 0.6667, 0.1667, 0.455], ["Ga", 0.8333, 0.5, 0.455], ["Ga", 0.0, 0.8333, 0.455], ["Ga", 1.0, 0.3333, 0.455], ["N", 0.0, 0.5, 0.4406], ["N", 0.1667, 0.8333, 0.4406], ["N", 0.0, 0.0, 0.4406], ["N", 0.1667, 0.3333, 0.4406], ["N", 0.3333, 0.6667, 0.4406], ["N", 0.3333, 0.1667, 0.4406], ["N", 0.5, 0.5, 0.4406], ["N", 0.6667, 0.8333, 0.4406], ["N", 0.5, 0.0, 0.4406], ["N", 0.6667, 0.3333, 0.4406], ["N", 0.8333, 0.6667, 0.4406], ["N", 0.8333, 0.1667, 0.4406], ["Ga", 0.0, 0.5, 0.3967], ["Ga", 0.1667, 0.8333, 0.3967], ["Ga", 0.0, 0.0, 0.3967], ["Ga", 0.1667, 0.3333, 0.3967], ["Ga", 0.3333, 0.6667, 0.3967], ["Ga", 0.3333, 0.1667, 0.3967], ["Ga", 0.5, 0.5, 0.3967], ["Ga", 0.6667, 0.8333, 0.3967], ["Ga", 0.5, 0.0, 0.3967], ["Ga", 0.6667, 0.3333, 0.3967], ["Ga", 0.8333, 0.6667, 0.3967], ["Ga", 0.8333, 0.1667, 0.3967], ["N", 0.1667, 0.6667, 0.3823], ["N", 0.3333, 1.0, 0.3823], ["N", 0.1667, 0.1667, 0.3823], ["N", 0.3333, 0.5, 0.3823], ["N", 0.5, 0.8333, 0.3823], ["N", 0.5, 0.3333, 0.3823], ["N", 0.6667, 0.6667, 0.3823], ["N", 0.8333, 1.0, 0.3823], ["N", 0.6667, 0.1667, 0.3823], ["N", 0.8333, 0.5, 0.3823], ["N", 0.0, 0.8333, 0.3823], ["N", 1.0, 0.3333, 0.3823], ["H", 0.3333, 1.0, 0.3594], ["H", 0.1667, 0.1667, 0.3594], ["H", 0.3333, 0.5, 0.3594], ["H", 0.5, 0.8333, 0.3594], ["H", 0.6667, 0.6667, 0.3594], ["H", 0.6667, 0.1667, 0.3594], ["H", 0.8333, 0.5, 0.3594], ["H", 0.0, 0.8333, 0.3594], ["H", 1.0, 0.3333, 0.3594], ["Ga", 0.9992, 0.5061, 0.9987], ["Ga", 0.1669, 0.8379, 0.0009], ["Ga", 0.9965, 0.0045, 0.0022], ["Ga", 0.1681, 0.3408, 0.9995], ["Ga", 0.3348, 0.6732, 0.9989], ["Ga", 0.3325, 0.1702, 0.0019], ["Ga", 0.4977, 0.5052, 0.9973], ["Ga", 0.6649, 0.8397, 0.0005], ["Ga", 0.4991, 0.008, 0.0022], ["Ga", 0.664, 0.3392, 0.9986], ["Ga", 0.8278, 0.6695, 0.999], ["Ga", 0.8344, 0.1726, 0.9996], ["N", 0.1673, 0.6693, 0.014], ["N", 0.331, 0.0041, 0.0157], ["N", 0.1657, 0.172, 0.0147], ["N", 0.3347, 0.5064, 0.0136], ["N", 0.4986, 0.8393, 0.0146], ["N", 0.4991, 0.3401, 0.0136], ["N", 0.6627, 0.6705, 0.0135], ["N", 0.8303, 0.0053, 0.0152], ["N", 0.6675, 0.1748, 0.0143], ["N", 0.8308, 0.5043, 0.0138], ["N", 0.9958, 0.8356, 0.0142], ["N", 0.0021, 0.3404, 0.0138], ["Ga", 0.1669, 0.6663, 0.0578], ["Ga", 0.3328, 0.0002, 0.059], ["Ga", 0.1667, 0.1678, 0.0585], ["Ga", 0.3341, 0.501, 0.0576], ["Ga", 0.4996, 0.8335, 0.0583], ["Ga", 0.5008, 0.3351, 0.0578], ["Ga", 0.666, 0.6667, 0.0577], ["Ga", 0.8325, 0.0008, 0.0586], ["Ga", 0.6674, 0.1684, 0.0581], ["Ga", 0.8331, 0.5004, 0.0577], ["Ga", 0.9991, 0.833, 0.0582], ["Ga", 0.0007, 0.3346, 0.0577], ["N", 0.0, 0.5, 0.0727], ["N", 0.1667, 0.8333, 0.0727], ["N", 0.0, 0.0, 0.0727], ["N", 0.1667, 0.3333, 0.0727], ["N", 0.3333, 0.6667, 0.0727], ["N", 0.3333, 0.1667, 0.0727], ["N", 0.5, 0.5, 0.0727], ["N", 0.6667, 0.8333, 0.0727], ["N", 0.5, 0.0, 0.0727], ["N", 0.6667, 0.3333, 0.0727], ["N", 0.8333, 0.6667, 0.0727], ["N", 0.8333, 0.1667, 0.0727], ["Ga", 0.0, 0.5, 0.1166], ["Ga", 0.1667, 0.8333, 0.1166], ["Ga", 0.0, 0.0, 0.1166], ["Ga", 0.1667, 0.3333, 0.1166], ["Ga", 0.3333, 0.6667, 0.1166], ["Ga", 0.3333, 0.1667, 0.1166], ["Ga", 0.5, 0.5, 0.1166], ["Ga", 0.6667, 0.8333, 0.1166], ["Ga", 0.5, 0.0, 0.1166], ["Ga", 0.6667, 0.3333, 0.1166], ["Ga", 0.8333, 0.6667, 0.1166], ["Ga", 0.8333, 0.1667, 0.1166], ["N", 0.1667, 0.6667, 0.131], ["N", 0.3333, 1.0, 0.131], ["N", 0.1667, 0.1667, 0.131], ["N", 0.3333, 0.5, 0.131], ["N", 0.5, 0.8333, 0.131], ["N", 0.5, 0.3333, 0.131], ["N", 0.6667, 0.6667, 0.131], ["N", 0.8333, 1.0, 0.131], ["N", 0.6667, 0.1667, 0.131], ["N", 0.8333, 0.5, 0.131], ["N", 0.0, 0.8333, 0.131], ["N", 1.0, 0.3333, 0.131], ["Ga", 0.1667, 0.6667, 0.1749], ["Ga", 0.3333, 1.0, 0.1749], ["Ga", 0.1667, 0.1667, 0.1749], ["Ga", 0.3333, 0.5, 0.1749], ["Ga", 0.5, 0.8333, 0.1749], ["Ga", 0.5, 0.3333, 0.1749], ["Ga", 0.6667, 0.6667, 0.1749], ["Ga", 0.8333, 1.0, 0.1749], ["Ga", 0.6667, 0.1667, 0.1749], ["Ga", 0.8333, 0.5, 0.1749], ["Ga", 0.0, 0.8333, 0.1749], ["Ga", 1.0, 0.3333, 0.1749], ["N", 0.0, 0.5, 0.1893], ["N", 0.1667, 0.8333, 0.1893], ["N", 0.0, 0.0, 0.1893], ["N", 0.1667, 0.3333, 0.1893], ["N", 0.3333, 0.6667, 0.1893], ["N", 0.3333, 0.1667, 0.1893], ["N", 0.5, 0.5, 0.1893], ["N", 0.6667, 0.8333, 0.1893], ["N", 0.5, 0.0, 0.1893], ["N", 0.6667, 0.3333, 0.1893], ["N", 0.8333, 0.6667, 0.1893], ["N", 0.8333, 0.1667, 0.1893], ["Ga", 0.0, 0.5, 0.2332], ["Ga", 0.1667, 0.8333, 0.2332], ["Ga", 0.0, 0.0, 0.2332], ["Ga", 0.1667, 0.3333, 0.2332], ["Ga", 0.3333, 0.6667, 0.2332], ["Ga", 0.3333, 0.1667, 0.2332], ["Ga", 0.5, 0.5, 0.2332], ["Ga", 0.6667, 0.8333, 0.2332], ["Ga", 0.5, 0.0, 0.2332], ["Ga", 0.6667, 0.3333, 0.2332], ["Ga", 0.8333, 0.6667, 0.2332], ["Ga", 0.8333, 0.1667, 0.2332], ["N", 0.1667, 0.6667, 0.2476], ["N", 0.3333, 1.0, 0.2476], ["N", 0.1667, 0.1667, 0.2476], ["N", 0.3333, 0.5, 0.2476], ["N", 0.5, 0.8333, 0.2476], ["N", 0.5, 0.3333, 0.2476], ["N", 0.6667, 0.6667, 0.2476], ["N", 0.8333, 1.0, 0.2476], ["N", 0.6667, 0.1667, 0.2476], ["N", 0.8333, 0.5, 0.2476], ["N", 0.0, 0.8333, 0.2476], ["N", 1.0, 0.3333, 0.2476], ["H", 0.3333, 1.0, 0.2705], ["H", 0.1667, 0.1667, 0.2705], ["H", 0.3333, 0.5, 0.2705], ["H", 0.5, 0.8333, 0.2705], ["H", 0.6667, 0.6667, 0.2705], ["H", 0.6667, 0.1667, 0.2705], ["H", 0.8333, 0.5, 0.2705], ["H", 0.0, 0.8333, 0.2705], ["H", 1.0, 0.3333, 0.2705], ["Zr", 0.4535, 0.1372, 0.9279], ["Zr", 0.1792, 0.4405, 0.7559], ["O", 0.8463, 0.5203, 0.9074], ["Zr", 0.0097, 0.6247, 0.7042], ["O", 0.8302, 0.1923, 0.7281], ["O", 0.4893, 0.5372, 0.8947], ["O", 0.3408, 0.513, 0.7275], ["O", 0.7658, 0.6356, 0.8261], ["O", 0.3305, 0.9818, 0.7764], ["Zr", 0.3454, 0.8426, 0.7009], ["O", 0.369, 0.105, 0.8521], ["O", 0.1034, 0.0508, 0.7446], ["O", 0.7055, 0.9889, 0.7629], ["O", 0.5139, 0.8027, 0.7244], ["O", 0.2535, 0.7798, 0.8402], ["O", 0.4907, 0.5024, 0.666], ["Zr", 0.1663, 0.1669, 0.9374], ["O", 0.5915, 0.2634, 0.7422], ["O", 0.6649, 0.65, 0.7177], ["O", 0.4895, 0.017, 0.9608], ["Be", 0.5521, 0.8179, 0.7612], ["O", 0.4238, 0.7231, 0.902], ["O", 0.9017, 0.3133, 0.8925], ["O", 0.6683, 0.8643, 0.959], ["Zr", 0.8193, 0.3326, 0.9344], ["O", 0.1275, 0.5445, 0.7881], ["O", 0.1994, 0.2559, 0.8484], ["O", 0.0085, 0.2701, 0.7791], ["O", 0.4402, 0.8142, 0.7881], ["O", 0.3996, 0.9548, 0.9051], ["Zr", 0.646, 0.4701, 0.7376], ["O", 0.8126, 0.1502, 0.6713], ["Zr", 0.2596, 0.919, 0.8701], ["Zr", 0.9212, 0.8372, 0.8247], ["Zr", 0.677, 0.9266, 0.8112], ["O", 0.7237, 0.7261, 0.9055], ["O", 0.9881, 0.8712, 0.9161], ["O", 0.1763, 0.7872, 0.6727], ["O", 0.1571, 0.8286, 0.9605], ["O", 0.8259, 0.5033, 0.7235], ["Zr", 0.1713, 0.1398, 0.7002], ["O", 0.3263, 0.1638, 0.9599], ["O", 0.6655, 0.2719, 0.8507], ["O", 0.4649, 0.6575, 0.8382], ["O", 0.0, 0.0913, 0.9005], ["Zr", 0.7113, 0.4309, 0.8229], ["O", 0.8132, 0.6703, 0.9567], ["Be", 0.063, 0.9829, 0.8906], ["O", 0.8714, 0.6708, 0.6694], ["Zr", 0.2918, 0.651, 0.8175], ["O", 0.2423, 0.0801, 0.9031], ["O", 0.097, 0.2536, 0.726], ["O", 0.3383, 0.2082, 0.6688], ["O", 0.9855, 0.473, 0.6704], ["Zr", 0.6374, 0.5214, 0.9237], ["O", 0.6753, 0.833, 0.6731], ["O", 0.5903, 0.0711, 0.7992], ["Zr", 0.6881, 0.1769, 0.7628], ["Zr", 0.6909, 0.9992, 0.7041], ["Zr", 0.0835, 0.2897, 0.8764], ["O", 0.6528, 0.3432, 0.956], ["O", 0.544, 0.0375, 0.7248], ["Zr", 0.9383, 0.0812, 0.7576], ["O", 0.4997, 0.5135, 0.9547], ["O", 0.3373, 0.5004, 0.7895], ["O", 0.1292, 0.2863, 0.6708], ["O", 0.0264, 0.8217, 0.7906], ["O", 0.5128, 0.3208, 0.9052], ["O", 0.4626, 0.3487, 0.7129], ["O", 0.686, 0.9426, 0.904], ["O", 0.7952, 0.3501, 0.7904], ["O", 0.8922, 0.9804, 0.7977], ["Zr", 0.5265, 0.5615, 0.806], ["O", 0.6193, 0.7462, 0.7832], ["Zr", 0.154, 0.8986, 0.7561], ["O", 0.1967, 0.3479, 0.9579], ["O", 0.9153, 0.5049, 0.839], ["Zr", 0.5916, 0.7537, 0.8762], ["Zr", 0.8473, 0.8017, 0.6971], ["O", 0.3616, 0.6922, 0.6734], ["Zr", 0.3734, 0.2757, 0.8677], ["O", 0.0652, 0.916, 0.8589], ["Be", 0.4777, 0.3643, 0.6775], ["Zr", 0.3329, 0.5251, 0.9243], ["Zr", 0.7088, 0.1424, 0.8701], ["Zr", 0.5057, 0.8749, 0.9337], ["O", 0.0239, 0.9913, 0.673], ["O", 0.6195, 0.4695, 0.7815], ["O", 0.6464, 0.1713, 0.9119], ["Zr", 0.4888, 0.1696, 0.7031], ["O", 0.1133, 0.7257, 0.8958], ["O", 0.1272, 0.4696, 0.8455], ["O", 0.1561, 0.4841, 0.9016], ["O", 0.5153, 0.4103, 0.8367], ["O", 0.0656, 0.4807, 0.7244], ["O", 0.4953, 0.0045, 0.6719], ["Be", 0.4375, 0.9568, 0.7908], ["Zr", 0.9689, 0.3723, 0.8138], ["O", 0.2874, 0.0261, 0.7114], ["O", 0.9752, 0.5152, 0.9575], ["Zr", 0.0012, 0.7091, 0.9348], ["O", 0.5922, 0.9496, 0.8504], ["O", 0.1944, 0.7527, 0.7313], ["Zr", 0.4807, 0.6273, 0.6993], ["O", 0.3654, 0.687, 0.9572], ["O", 0.6041, 0.321, 0.6702], ["O", 0.8428, 0.2005, 0.9591], ["O", 0.8478, 0.9676, 0.7186], ["O", 0.2518, 0.3192, 0.9041], ["Zr", 0.9856, 0.3132, 0.6958], ["O", 0.9891, 0.0313, 0.9611], ["Zr", 0.0145, 0.5337, 0.8791], ["O", 0.8881, 0.1988, 0.8417], ["O", 0.7528, 0.8508, 0.8443], ["O", 0.9812, 0.7853, 0.7226], ["Zr", 0.8319, 0.9131, 0.9284]]}, "structure_after_r2scan": {"lattice_angstrom": [[9.567, 5.524, 0.0], [-9.567, 5.524, 0.0], [0.0, 0.0, 44.54]], "sites_fractional": [["Ga", 0.9976, 0.493, 0.6294], ["Ga", 0.1665, 0.8246, 0.6325], ["Ga", 0.0052, 0.9968, 0.6307], ["Ga", 0.1641, 0.3258, 0.6301], ["Ga", 0.334, 0.6654, 0.6315], ["Ga", 0.3333, 0.1664, 0.628], ["Ga", 0.4998, 0.4996, 0.6254], ["Ga", 0.669, 0.8309, 0.631], ["Ga", 0.5, 0.9984, 0.63], ["Ga", 0.6611, 0.3295, 0.6305], ["Ga", 0.8377, 0.6612, 0.629], ["Ga", 0.8301, 0.1605, 0.6299], ["N", 0.1664, 0.6605, 0.616], ["N", 0.3309, 0.9954, 0.6167], ["N", 0.1656, 0.1624, 0.6147], ["N", 0.3282, 0.4974, 0.6157], ["N", 0.5021, 0.8315, 0.6163], ["N", 0.4988, 0.3313, 0.6134], ["N", 0.6719, 0.6674, 0.6153], ["N", 0.8365, 0.9962, 0.6165], ["N", 0.6657, 0.1647, 0.6159], ["N", 0.8306, 0.4921, 0.6154], ["N", 0.0049, 0.8309, 0.6159], ["N", 0.9976, 0.3264, 0.6155], ["Ga", 0.1669, 0.6662, 0.5721], ["Ga", 0.3324, 0.9987, 0.5722], ["Ga", 0.1662, 0.1661, 0.5714], ["Ga", 0.3313, 0.4998, 0.5717], ["Ga", 0.5003, 0.833, 0.5722], ["Ga", 0.5002, 0.3327, 0.5706], ["Ga", 0.6684, 0.668, 0.5714], ["Ga", 0.8341, 0.9995, 0.5722], ["Ga", 0.6666, 0.1668, 0.5719], ["Ga", 0.8326, 0.4986, 0.5717], ["Ga", 0.0016, 0.8336, 0.5721], ["Ga", 0.9997, 0.3324, 0.5718], ["N", 0.0, 0.5, 0.5573], ["N", 0.1667, 0.8333, 0.5573], ["N", 0.0, 0.0, 0.5573], ["N", 0.1667, 0.3333, 0.5573], ["N", 0.3333, 0.6667, 0.5573], ["N", 0.3333, 0.1667, 0.5573], ["N", 0.5, 0.5, 0.5573], ["N", 0.6667, 0.8333, 0.5573], ["N", 0.5, 0.0, 0.5573], ["N", 0.6667, 0.3333, 0.5573], ["N", 0.8333, 0.6667, 0.5573], ["N", 0.8333, 0.1667, 0.5573], ["Ga", 0.0, 0.5, 0.5133], ["Ga", 0.1667, 0.8333, 0.5133], ["Ga", 0.0, 0.0, 0.5133], ["Ga", 0.1667, 0.3333, 0.5133], ["Ga", 0.3333, 0.6667, 0.5133], ["Ga", 0.3333, 0.1667, 0.5133], ["Ga", 0.5, 0.5, 0.5133], ["Ga", 0.6667, 0.8333, 0.5133], ["Ga", 0.5, 0.0, 0.5133], ["Ga", 0.6667, 0.3333, 0.5133], ["Ga", 0.8333, 0.6667, 0.5133], ["Ga", 0.8333, 0.1667, 0.5133], ["N", 0.1667, 0.6667, 0.4989], ["N", 0.3333, 1.0, 0.4989], ["N", 0.1667, 0.1667, 0.4989], ["N", 0.3333, 0.5, 0.4989], ["N", 0.5, 0.8333, 0.4989], ["N", 0.5, 0.3333, 0.4989], ["N", 0.6667, 0.6667, 0.4989], ["N", 0.8333, 1.0, 0.4989], ["N", 0.6667, 0.1667, 0.4989], ["N", 0.8333, 0.5, 0.4989], ["N", 0.0, 0.8333, 0.4989], ["N", 1.0, 0.3333, 0.4989], ["Ga", 0.1667, 0.6667, 0.455], ["Ga", 0.3333, 1.0, 0.455], ["Ga", 0.1667, 0.1667, 0.455], ["Ga", 0.3333, 0.5, 0.455], ["Ga", 0.5, 0.8333, 0.455], ["Ga", 0.5, 0.3333, 0.455], ["Ga", 0.6667, 0.6667, 0.455], ["Ga", 0.8333, 1.0, 0.455], ["Ga", 0.6667, 0.1667, 0.455], ["Ga", 0.8333, 0.5, 0.455], ["Ga", 0.0, 0.8333, 0.455], ["Ga", 1.0, 0.3333, 0.455], ["N", 0.0, 0.5, 0.4406], ["N", 0.1667, 0.8333, 0.4406], ["N", 0.0, 0.0, 0.4406], ["N", 0.1667, 0.3333, 0.4406], ["N", 0.3333, 0.6667, 0.4406], ["N", 0.3333, 0.1667, 0.4406], ["N", 0.5, 0.5, 0.4406], ["N", 0.6667, 0.8333, 0.4406], ["N", 0.5, 0.0, 0.4406], ["N", 0.6667, 0.3333, 0.4406], ["N", 0.8333, 0.6667, 0.4406], ["N", 0.8333, 0.1667, 0.4406], ["Ga", 0.0, 0.5, 0.3967], ["Ga", 0.1667, 0.8333, 0.3967], ["Ga", 0.0, 0.0, 0.3967], ["Ga", 0.1667, 0.3333, 0.3967], ["Ga", 0.3333, 0.6667, 0.3967], ["Ga", 0.3333, 0.1667, 0.3967], ["Ga", 0.5, 0.5, 0.3967], ["Ga", 0.6667, 0.8333, 0.3967], ["Ga", 0.5, 0.0, 0.3967], ["Ga", 0.6667, 0.3333, 0.3967], ["Ga", 0.8333, 0.6667, 0.3967], ["Ga", 0.8333, 0.1667, 0.3967], ["N", 0.1667, 0.6667, 0.3823], ["N", 0.3333, 1.0, 0.3823], ["N", 0.1667, 0.1667, 0.3823], ["N", 0.3333, 0.5, 0.3823], ["N", 0.5, 0.8333, 0.3823], ["N", 0.5, 0.3333, 0.3823], ["N", 0.6667, 0.6667, 0.3823], ["N", 0.8333, 1.0, 0.3823], ["N", 0.6667, 0.1667, 0.3823], ["N", 0.8333, 0.5, 0.3823], ["N", 0.0, 0.8333, 0.3823], ["N", 1.0, 0.3333, 0.3823], ["H", 0.3333, 1.0, 0.3594], ["H", 0.1667, 0.1667, 0.3594], ["H", 0.3333, 0.5, 0.3594], ["H", 0.5, 0.8333, 0.3594], ["H", 0.6667, 0.6667, 0.3594], ["H", 0.6667, 0.1667, 0.3594], ["H", 0.8333, 0.5, 0.3594], ["H", 0.0, 0.8333, 0.3594], ["H", 1.0, 0.3333, 0.3594], ["Ga", 0.0004, 0.5042, 0.9989], ["Ga", 0.1677, 0.8357, 0.0011], ["Ga", 0.998, 0.0033, 0.0023], ["Ga", 0.1698, 0.3392, 0.9994], ["Ga", 0.3366, 0.6714, 0.9989], ["Ga", 0.3341, 0.1686, 0.0018], ["Ga", 0.4996, 0.5038, 0.9974], ["Ga", 0.6669, 0.8384, 0.0006], ["Ga", 0.5003, 0.006, 0.0022], ["Ga", 0.6655, 0.3375, 0.9988], ["Ga", 0.8299, 0.668, 0.9992], ["Ga", 0.8355, 0.1711, 0.0002], ["N", 0.1689, 0.6676, 0.014], ["N", 0.3324, 0.0025, 0.0157], ["N", 0.1676, 0.1708, 0.0147], ["N", 0.3366, 0.505, 0.0136], ["N", 0.5003, 0.8379, 0.0146], ["N", 0.5004, 0.3386, 0.0136], ["N", 0.6645, 0.6692, 0.0135], ["N", 0.832, 0.004, 0.0154], ["N", 0.6683, 0.1732, 0.0145], ["N", 0.8323, 0.5029, 0.0139], ["N", 0.9974, 0.8346, 0.0144], ["N", 0.0039, 0.3391, 0.0139], ["Ga", 0.1671, 0.666, 0.0578], ["Ga", 0.333, 0.0, 0.0589], ["Ga", 0.1669, 0.1678, 0.0584], ["Ga", 0.3342, 0.5008, 0.0576], ["Ga", 0.4997, 0.8334, 0.0583], ["Ga", 0.5009, 0.3349, 0.0578], ["Ga", 0.6662, 0.6665, 0.0577], ["Ga", 0.8327, 0.0006, 0.0587], ["Ga", 0.6674, 0.1682, 0.0582], ["Ga", 0.8332, 0.5003, 0.0577], ["Ga", 0.9991, 0.8328, 0.0582], ["Ga", 0.001, 0.3346, 0.0578], ["N", 0.0, 0.5, 0.0727], ["N", 0.1667, 0.8333, 0.0727], ["N", 0.0, 0.0, 0.0727], ["N", 0.1667, 0.3333, 0.0727], ["N", 0.3333, 0.6667, 0.0727], ["N", 0.3333, 0.1667, 0.0727], ["N", 0.5, 0.5, 0.0727], ["N", 0.6667, 0.8333, 0.0727], ["N", 0.5, 0.0, 0.0727], ["N", 0.6667, 0.3333, 0.0727], ["N", 0.8333, 0.6667, 0.0727], ["N", 0.8333, 0.1667, 0.0727], ["Ga", 0.0, 0.5, 0.1166], ["Ga", 0.1667, 0.8333, 0.1166], ["Ga", 0.0, 0.0, 0.1166], ["Ga", 0.1667, 0.3333, 0.1166], ["Ga", 0.3333, 0.6667, 0.1166], ["Ga", 0.3333, 0.1667, 0.1166], ["Ga", 0.5, 0.5, 0.1166], ["Ga", 0.6667, 0.8333, 0.1166], ["Ga", 0.5, 0.0, 0.1166], ["Ga", 0.6667, 0.3333, 0.1166], ["Ga", 0.8333, 0.6667, 0.1166], ["Ga", 0.8333, 0.1667, 0.1166], ["N", 0.1667, 0.6667, 0.131], ["N", 0.3333, 1.0, 0.131], ["N", 0.1667, 0.1667, 0.131], ["N", 0.3333, 0.5, 0.131], ["N", 0.5, 0.8333, 0.131], ["N", 0.5, 0.3333, 0.131], ["N", 0.6667, 0.6667, 0.131], ["N", 0.8333, 1.0, 0.131], ["N", 0.6667, 0.1667, 0.131], ["N", 0.8333, 0.5, 0.131], ["N", 0.0, 0.8333, 0.131], ["N", 1.0, 0.3333, 0.131], ["Ga", 0.1667, 0.6667, 0.1749], ["Ga", 0.3333, 1.0, 0.1749], ["Ga", 0.1667, 0.1667, 0.1749], ["Ga", 0.3333, 0.5, 0.1749], ["Ga", 0.5, 0.8333, 0.1749], ["Ga", 0.5, 0.3333, 0.1749], ["Ga", 0.6667, 0.6667, 0.1749], ["Ga", 0.8333, 1.0, 0.1749], ["Ga", 0.6667, 0.1667, 0.1749], ["Ga", 0.8333, 0.5, 0.1749], ["Ga", 0.0, 0.8333, 0.1749], ["Ga", 1.0, 0.3333, 0.1749], ["N", 0.0, 0.5, 0.1893], ["N", 0.1667, 0.8333, 0.1893], ["N", 0.0, 0.0, 0.1893], ["N", 0.1667, 0.3333, 0.1893], ["N", 0.3333, 0.6667, 0.1893], ["N", 0.3333, 0.1667, 0.1893], ["N", 0.5, 0.5, 0.1893], ["N", 0.6667, 0.8333, 0.1893], ["N", 0.5, 0.0, 0.1893], ["N", 0.6667, 0.3333, 0.1893], ["N", 0.8333, 0.6667, 0.1893], ["N", 0.8333, 0.1667, 0.1893], ["Ga", 0.0, 0.5, 0.2332], ["Ga", 0.1667, 0.8333, 0.2332], ["Ga", 0.0, 0.0, 0.2332], ["Ga", 0.1667, 0.3333, 0.2332], ["Ga", 0.3333, 0.6667, 0.2332], ["Ga", 0.3333, 0.1667, 0.2332], ["Ga", 0.5, 0.5, 0.2332], ["Ga", 0.6667, 0.8333, 0.2332], ["Ga", 0.5, 0.0, 0.2332], ["Ga", 0.6667, 0.3333, 0.2332], ["Ga", 0.8333, 0.6667, 0.2332], ["Ga", 0.8333, 0.1667, 0.2332], ["N", 0.1667, 0.6667, 0.2476], ["N", 0.3333, 1.0, 0.2476], ["N", 0.1667, 0.1667, 0.2476], ["N", 0.3333, 0.5, 0.2476], ["N", 0.5, 0.8333, 0.2476], ["N", 0.5, 0.3333, 0.2476], ["N", 0.6667, 0.6667, 0.2476], ["N", 0.8333, 1.0, 0.2476], ["N", 0.6667, 0.1667, 0.2476], ["N", 0.8333, 0.5, 0.2476], ["N", 0.0, 0.8333, 0.2476], ["N", 1.0, 0.3333, 0.2476], ["H", 0.3333, 1.0, 0.2705], ["H", 0.1667, 0.1667, 0.2705], ["H", 0.3333, 0.5, 0.2705], ["H", 0.5, 0.8333, 0.2705], ["H", 0.6667, 0.6667, 0.2705], ["H", 0.6667, 0.1667, 0.2705], ["H", 0.8333, 0.5, 0.2705], ["H", 0.0, 0.8333, 0.2705], ["H", 1.0, 0.3333, 0.2705], ["Zr", 0.4547, 0.1298, 0.9278], ["Zr", 0.1836, 0.4334, 0.7561], ["O", 0.8478, 0.5142, 0.9078], ["Zr", 0.017, 0.6214, 0.7044], ["O", 0.8353, 0.1857, 0.7291], ["O", 0.4942, 0.5314, 0.8946], ["O", 0.347, 0.5089, 0.7282], ["O", 0.775, 0.6281, 0.8252], ["O", 0.3387, 0.9755, 0.7766], ["Zr", 0.3523, 0.839, 0.7011], ["O", 0.375, 0.099, 0.8526], ["O", 0.1095, 0.0485, 0.745], ["O", 0.7058, 0.9769, 0.7621], ["O", 0.5194, 0.7967, 0.7243], ["O", 0.2634, 0.7759, 0.84], ["O", 0.4928, 0.4958, 0.6662], ["Zr", 0.1699, 0.1632, 0.9373], ["O", 0.6012, 0.2589, 0.7413], ["O", 0.6694, 0.6433, 0.7175], ["O", 0.4912, 0.0111, 0.9608], ["Be", 0.5595, 0.81, 0.7605], ["O", 0.4305, 0.7178, 0.9024], ["O", 0.9067, 0.3084, 0.8935], ["O", 0.6729, 0.8613, 0.9592], ["Zr", 0.8204, 0.3264, 0.9346], ["O", 0.132, 0.5369, 0.7883], ["O", 0.2076, 0.2533, 0.8486], ["O", 0.0168, 0.2621, 0.78], ["O", 0.4457, 0.8051, 0.7882], ["O", 0.4002, 0.9465, 0.9054], ["Zr", 0.6523, 0.464, 0.7377], ["O", 0.8158, 0.1468, 0.6717], ["Zr", 0.2638, 0.9115, 0.8699], ["Zr", 0.9264, 0.831, 0.8246], ["Zr", 0.6738, 0.9096, 0.8113], ["O", 0.7278, 0.7208, 0.9063], ["O", 0.9929, 0.8674, 0.9162], ["O", 0.1825, 0.7863, 0.6729], ["O", 0.156, 0.8218, 0.9608], ["O", 0.8349, 0.5035, 0.724], ["Zr", 0.1748, 0.1354, 0.7004], ["O", 0.3283, 0.1584, 0.96], ["O", 0.6717, 0.2643, 0.851], ["O", 0.4744, 0.6553, 0.8374], ["O", 0.0065, 0.0876, 0.9007], ["Zr", 0.7159, 0.4223, 0.8227], ["O", 0.8173, 0.6669, 0.957], ["Be", 0.0706, 0.9788, 0.8909], ["O", 0.876, 0.6676, 0.6693], ["Zr", 0.2957, 0.6421, 0.8178], ["O", 0.2453, 0.0743, 0.9033], ["O", 0.1011, 0.2494, 0.726], ["O", 0.3419, 0.2026, 0.6691], ["O", 0.9902, 0.4698, 0.6706], ["Zr", 0.6413, 0.5152, 0.9239], ["O", 0.6803, 0.8288, 0.6733], ["O", 0.5957, 0.0599, 0.7999], ["Zr", 0.6883, 0.1656, 0.763], ["Zr", 0.6969, 0.9939, 0.7047], ["Zr", 0.09, 0.2857, 0.8763], ["O", 0.6553, 0.3389, 0.9563], ["O", 0.5459, 0.0291, 0.7248], ["Zr", 0.9425, 0.074, 0.7582], ["O", 0.5038, 0.5087, 0.9549], ["O", 0.3389, 0.4889, 0.79], ["O", 0.1332, 0.2852, 0.6709], ["O", 0.0346, 0.8212, 0.7902], ["O", 0.5154, 0.3141, 0.9056], ["O", 0.4677, 0.3434, 0.713], ["O", 0.6916, 0.9384, 0.9042], ["O", 0.7982, 0.3368, 0.7907], ["O", 0.89, 0.9713, 0.7979], ["Zr", 0.5286, 0.5499, 0.8057], ["O", 0.6219, 0.7328, 0.7823], ["Zr", 0.1629, 0.8974, 0.7559], ["O", 0.2002, 0.3438, 0.9581], ["O", 0.919, 0.4954, 0.8391], ["Zr", 0.5976, 0.7475, 0.8765], ["Zr", 0.8518, 0.7957, 0.6975], ["O", 0.3659, 0.6874, 0.6735], ["Zr", 0.3794, 0.2698, 0.8678], ["O", 0.0704, 0.9105, 0.8591], ["Be", 0.4823, 0.3587, 0.6777], ["Zr", 0.3381, 0.5203, 0.9243], ["Zr", 0.7148, 0.1351, 0.8704], ["Zr", 0.5107, 0.8707, 0.9336], ["O", 0.0281, 0.9886, 0.673], ["O", 0.6208, 0.4574, 0.7815], ["O", 0.6484, 0.1628, 0.912], ["Zr", 0.4935, 0.1641, 0.7028], ["O", 0.1145, 0.7182, 0.8955], ["O", 0.1329, 0.4653, 0.8456], ["O", 0.1615, 0.4795, 0.9015], ["O", 0.523, 0.4058, 0.8373], ["O", 0.0704, 0.4755, 0.7248], ["O", 0.4994, 0.0022, 0.6718], ["Be", 0.4424, 0.9467, 0.7914], ["Zr", 0.9738, 0.3646, 0.8139], ["O", 0.2929, 0.0237, 0.7123], ["O", 0.9762, 0.5093, 0.9577], ["Zr", 0.0033, 0.7034, 0.9346], ["O", 0.5989, 0.9418, 0.851], ["O", 0.2023, 0.7485, 0.7314], ["Zr", 0.4844, 0.6209, 0.6994], ["O", 0.3703, 0.6831, 0.9575], ["O", 0.6088, 0.3188, 0.6703], ["O", 0.8422, 0.1958, 0.9598], ["O", 0.8538, 0.9619, 0.7188], ["O", 0.2586, 0.3154, 0.9044], ["Zr", 0.9889, 0.3092, 0.6962], ["O", 0.9925, 0.0275, 0.9612], ["Zr", 0.0171, 0.5255, 0.8793], ["O", 0.8989, 0.1967, 0.8429], ["O", 0.7571, 0.8403, 0.8444], ["O", 0.9897, 0.7835, 0.7226], ["Zr", 0.8369, 0.9091, 0.9284]]}, "definitions": "The barrier for holes is the channel's valence edge less the insulator's, and that for electrons is the insulator's conduction edge less the channel's. By our own rule, the glass's valence edge passes over one filled level for every 20 anions, which in oxides usually puts it 0.2 to 0.7 eV under the highest, and with nitrogen can put it further. Its conduction edge passes over up to as many empty levels that are spread over fewer than ten atoms.", "run_times": ["r²SCAN and HSE06 on the channel's crystal (4 atoms): 11 s on 16 vCPUs (Intel Xeon).", "melt, quench and vibrations of the glass with PET-MAD, 6 runs (104 atoms): 882 to 2,017 s each on 4 vCPUs (AMD EPYC, Intel Xeon).", "r²SCAN relaxation of the glass in the DFT code, 6 runs (104 atoms): 118 to 495 s each on 16 vCPUs (AMD EPYC, Intel Xeon).", "levels of the glass in the DFT code, once with HSE06 and twice with dielectric-dependent PBE0, 6 runs (104 atoms): 211 to 685 s each on 16 vCPUs (AMD EPYC, Intel Xeon).", "melt and quench of the insulator on the channel with PET-MAD, 10 runs (284 atoms): 765 to 1,782 s each on 16 vCPUs (AMD EPYC, Intel Xeon).", "r²SCAN relaxation of the stack in the DFT code, 10 runs (374 atoms): 392 to 800 s each on 16 vCPUs (AMD EPYC, Intel Xeon)."]}